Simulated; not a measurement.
{"formula": "YPt2Al", "space_group": "P6_3/mmc", "property": "Bader charges", "method": {"name": "r²SCAN, with Bader's analysis of the density", "program": "our DFT code", "known_error": "In our tests on over 100 crystals, our DFT code's and VASP's mean charges of an element differed by 0.01 e in the median, and by about 0.3 e at most, in perchlorates, where our DFT code's match a calculation with all the electrons."}, "notes": ["A Bader charge is not an oxidation state: in a salt it's usually smaller, and in an alloy it also counts how the atoms share the space.", "Our own script averages the atoms' charges, and gives any maximum of the density on a bond between two like atoms of a non-metal or metalloid to those atoms.", "Electrons between the atoms, as in an electride, count as an atom's unless the density has a maximum there.", "The values leave out spin–orbit coupling."], "structure": {"cell": {"a": 4.312, "c": 9.256}, "sites": [["Y", "2c", "1/3", "2/3", 0.25], ["Pt", "4f", "1/3", "2/3", 0.5816], ["Al", "2a", 0, 0, 0]], "relaxed_in": "r²SCAN", "starting_structure": "a calculated one from the Open Quantum Materials Database"}, "values": {"mean_charges_e": {"Y": 1.82, "Pt": -1.86, "Al": 1.89}, "mean_basin_volumes_Å3": {"Y": 14.2, "Pt": 26.5, "Al": 7.4}}, "ground_state": {"method": "r²SCAN", "program": "our DFT code", "energy_above_hull_meV_per_atom": 18, "magnetic_order": "none"}, "run_times": {"this_property": ["Our DFT code, r²SCAN single point with Bader charges (8 atoms, 864 k-points): 24 s on 4 vCPUs (AMD EPYC)."]}}